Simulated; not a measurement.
{"material": "amorphous Ta₆₄Al₃₆ oxide", "family": "amorphous high-κ oxides", "design": {"base": "Ta", "second": "Al", "second_percent": 36, "third": null, "third_percent": 0, "fourth": null, "fourth_percent": 0, "nitrogen": 0}, "nominal_atomic_percent": {"Al": 11.46, "O": 68.15, "Ta": 20.38}, "method": "One cell of this glass, which learned potentials quenched from the melt and DFT then relaxed. One cell's values scatter about the glass's. Springs kept the hot anions from pairing. So fast a quench leaves more disorder than a real glass has, and the composition may really crystallise or unmix. VASP then calculated the cells in r²SCAN+rVV10 at one k-point, without spin. A cell counts as relaxed if no force is over 0.15 eV/Å. A learned potential proposes how the ions follow a strain or a field, and directions in which it slides are pinned. That can leave one cell's modulus a fifth too high. The moduli are Voigt's averages, an upper bound. Neighbours are counted within 1.32 times the cation's usual distance to its three nearest anions, and their means are over the cations. The mean bond length averages each kind of bond's median. The formation energy is from the elements' crystals and molecules, whose runs had their own cutoff and k-meshes, with no correction. The electrons' responses are plain r²SCAN's. The spectrum is of independent electrons on a finer mesh, with the empty bands raised by HSE06's shift. Tauc's line is fitted where α is 30,000 to 200,000 per cm, and no gap is given where it ends well below the cells' lowest transitions. The index is at 633 nm, from ε∞ in a finite field, with that spectrum's dispersion.", "check_against_measurements": {"summary": "Against measurements on dense films and bulk glasses of oxides and oxynitrides, this method's mean error, and its root-mean-square error in a change, were: density 1% low and 5% (45 cases); Young's modulus 18% low and 21% (29 cases); index 1% high and 3% (34 cases); dielectric constant κ 3% low and 37% (76 cases); Tauc gap 13% low and 23% (31 cases, and 1 with no value). Over amorphous materials of all sorts, they were 1% high and 2% for 50 bond lengths, and 1% high and 13% for 53 coordination numbers. No formation energy or thermal conductivity was compared.", "properties": {"density": {"bar": "met", "least_change_taken_as_resolved": "12%"}, "Young's modulus": {"bar": "missed, with an error in a change of 21% (23% among films), against a bar of 11% and 64% for predicting no change", "least_change_taken_as_resolved": "26%"}, "refractive index": {"bar": "missed, with an error in a change of 4.1% among films, against a bar of 3.5% and 19% for predicting no change", "least_change_taken_as_resolved": "7%"}, "dielectric constant κ": {"bar": "missed, with an error in a change of 37% (45% among films), against a bar of 15% and 90% for predicting no change", "least_change_taken_as_resolved": "57%"}, "Tauc gap": {"bar": "missed, with an error in a change of 23%, against a bar of 9% and 39% for predicting no change", "least_change_taken_as_resolved": "26%"}, "mean bond length": {"bar": "missed, with an error in a change of 2.7% among films, against a bar of 2% and 22% for predicting no change", "least_change_taken_as_resolved": "4%"}, "mean coordination number": {"bar": "missed, with an error in a change of 13% (15% among films), against a bar of 10% and 69% for predicting no change", "least_change_taken_as_resolved": "17%"}}}, "atoms_in_the_cell": {"Al": 12, "O": 68, "Ta": 20}, "density_g_per_cm3": 6.531, "youngs_modulus_gpa": 108.054, "mean_coordination": 5.312, "mean_bond_length_angstrom": 1.912, "formation_energy_ev_per_atom": -3.093, "static_dielectric_constant": 13.32, "refractive_index": 1.986, "tauc_gap_ev": 4.933, "bulk_modulus_gpa": 75.785, "shear_modulus_gpa": 42.798, "electronic_dielectric_constant": 3.807, "hse06_gap_between_levels_at_gamma_ev": 4.781, "failures": [], "structure_from_the_learned_potential": {"cubic_cell_side_angstrom": 10.878, "positions_angstrom": {"Al": [[7.412, 6.155, 1.35], [9.447, 3.6, 9.403], [9.991, 1.103, 8.06], [3.636, 2.751, 1.183], [0.776, 1.729, 10.81], [0.765, 9.825, 9.815], [3.235, 2.126, 3.814], [7.391, 0.046, 6.223], [3.029, 3.116, 6.976], [8.111, 2.031, 3.626], [7.831, 5.191, 7.423], [7.07, 1.922, 8.235]], "O": [[7.807, 7.969, 1.186], [2.563, 1.927, 10.872], [8.671, 9.764, 5.731], [0.885, 8.048, 4.414], [8.309, 0.73, 7.659], [5.866, 1.29, 9.408], [4.825, 10.594, 4.824], [6.744, 5.34, 5.899], [7.372, 0.697, 4.511], [7.008, 5.825, 3.019], [9.571, 2.279, 2.731], [2.494, 9.46, 2.067], [9.553, 4.763, 3.486], [0.958, 5.278, 5.112], [8.013, 3.594, 0.988], [9.288, 5.037, 6.31], [7.935, 7.08, 7.651], [3.516, 4.591, 0.664], [6.072, 9.907, 2.405], [6.721, 9.144, 9.538], [4.598, 7.92, 7.318], [5.24, 2.684, 0.466], [1.557, 3.94, 7.328], [7.027, 3.62, 7.618], [2.296, 6.75, 6.829], [0.471, 5.879, 8.877], [2.625, 2.122, 5.531], [9.172, 5.855, 1.128], [3.303, 5.47, 9.212], [2.441, 10.31, 6.098], [5.031, 2.404, 4.407], [10.482, 3.096, 10.759], [4.098, 10.424, 8.092], [3.586, 8.161, 5.047], [0.674, 6.724, 1.719], [6.2, 1.556, 6.653], [5.73, 6.599, 9.143], [3.385, 2.096, 8.331], [7.521, 0.185, 0.411], [6.042, 5.502, 0.533], [2.44, 10.293, 10.182], [4.393, 4.049, 6.452], [10.285, 7.842, 6.755], [1.891, 0.764, 3.559], [6.904, 1.747, 2.346], [0.793, 8.362, 8.824], [3.029, 6.938, 0.953], [9.499, 7.847, 10.101], [4.74, 10.372, 0.174], [8.075, 2.474, 9.65], [8.769, 7.254, 4.508], [6.265, 9.602, 6.738], [3.016, 5.978, 3.503], [0.131, 0.285, 6.947], [0.416, 0.738, 1.364], [10.101, 2.875, 7.93], [0.029, 2.407, 5.301], [0.757, 4.22, 1.754], [0.039, 0.574, 9.555], [10.861, 10.419, 4.361], [5.145, 8.006, 0.606], [7.6, 3.414, 4.592], [3.319, 7.957, 9.669], [4.144, 1.264, 2.392], [2.922, 3.451, 2.697], [8.914, 5.236, 8.921], [0.378, 9.155, 0.545], [10.04, 8.913, 2.689]], "Ta": [[2.167, 6.871, 4.931], [9.894, 7.056, 8.492], [5.98, 3.313, 5.851], [3.403, 8.99, 0.456], [10.082, 7.69, 1.194], [4.521, 6.185, 10.624], [2.145, 6.807, 8.628], [8.079, 5.467, 4.455], [3.986, 0.769, 9.441], [5.63, 0.575, 3.371], [0.804, 10.269, 2.502], [6.639, 9.41, 0.618], [9.778, 3.884, 1.795], [6.32, 8.06, 8.095], [9.9, 8.641, 5.058], [1.177, 0.692, 5.464], [6.962, 2.086, 0.372], [2.265, 5.341, 1.916], [4.192, 9.515, 6.273], [0.082, 4.006, 6.216]]}}, "structure_relaxed_by_dft": {"cubic_cell_side_angstrom": 10.855, "positions_angstrom": {"Al": [[7.398, 6.145, 1.346], [9.434, 3.603, 9.38], [9.964, 1.101, 8.049], [3.623, 2.753, 1.187], [0.769, 1.731, 10.797], [0.777, 9.8, 9.795], [3.226, 2.113, 3.817], [7.362, 0.054, 6.205], [3.011, 3.119, 6.979], [8.081, 2.03, 3.614], [7.807, 5.198, 7.416], [7.054, 1.921, 8.212]], "O": [[7.804, 7.947, 1.189], [2.551, 1.916, 0.004], [8.636, 9.748, 5.707], [0.889, 8.061, 4.395], [8.287, 0.725, 7.636], [5.878, 1.287, 9.398], [4.789, 10.598, 4.825], [6.714, 5.347, 5.9], [7.347, 0.702, 4.503], [6.981, 5.812, 3.009], [9.538, 2.266, 2.722], [2.507, 9.436, 2.095], [9.547, 4.75, 3.499], [0.952, 5.269, 5.069], [7.999, 3.587, 0.971], [9.256, 5.031, 6.298], [7.934, 7.072, 7.63], [3.498, 4.577, 0.651], [6.073, 9.873, 2.411], [6.719, 9.117, 9.518], [4.561, 7.909, 7.326], [5.209, 2.661, 0.447], [1.536, 3.952, 7.305], [7.008, 3.62, 7.605], [2.281, 6.725, 6.793], [0.48, 5.859, 8.882], [2.606, 2.118, 5.537], [9.156, 5.834, 1.133], [3.325, 5.434, 9.162], [2.413, 10.266, 6.1], [5.009, 2.399, 4.397], [10.464, 3.098, 10.73], [4.105, 10.422, 8.089], [3.598, 8.146, 5.015], [0.682, 6.695, 1.723], [6.171, 1.56, 6.645], [5.74, 6.575, 9.118], [3.377, 2.104, 8.327], [7.528, 0.186, 0.416], [6.042, 5.466, 0.521], [2.453, 10.266, 10.164], [4.359, 4.061, 6.438], [10.273, 7.827, 6.734], [1.898, 0.757, 3.561], [6.873, 1.75, 2.332], [0.804, 8.343, 8.796], [3.038, 6.926, 0.964], [9.486, 7.844, 10.09], [4.754, 10.338, 0.171], [8.074, 2.466, 9.62], [8.754, 7.24, 4.497], [6.247, 9.58, 6.717], [3.05, 5.954, 3.502], [0.106, 0.263, 6.936], [0.405, 0.744, 1.364], [10.08, 2.873, 7.904], [0.002, 2.395, 5.265], [0.765, 4.182, 1.751], [0.046, 0.572, 9.54], [10.823, 10.421, 4.342], [5.153, 7.976, 0.613], [7.56, 3.412, 4.58], [3.326, 7.918, 9.66], [4.125, 1.26, 2.377], [2.92, 3.448, 2.705], [8.9, 5.233, 8.908], [0.42, 9.125, 0.554], [10.014, 8.903, 2.682]], "Ta": [[2.176, 6.872, 4.904], [9.886, 7.047, 8.474], [5.954, 3.327, 5.843], [3.398, 8.953, 0.476], [10.063, 7.676, 1.191], [4.52, 6.16, 10.589], [2.157, 6.775, 8.598], [8.06, 5.461, 4.443], [3.979, 0.78, 9.453], [5.611, 0.574, 3.361], [0.812, 10.247, 2.5], [6.627, 9.391, 0.618], [9.756, 3.879, 1.792], [6.31, 8.046, 8.066], [9.88, 8.636, 5.038], [1.158, 0.696, 5.462], [6.945, 2.071, 0.355], [2.261, 5.323, 1.928], [4.171, 9.5, 6.266], [0.07, 4.002, 6.174]]}}, "run_times": ["melt and quench on the learned potential PET-MAD-S 1.6, 4 runs (100 to 101 atoms): 3,016 to 3,849 s each on 4 vCPUs (Intel Xeon).", "r²SCAN+rVV10 relaxation in VASP, 6 runs (100 to 101 atoms): 355 to 1,290 s each on 16 vCPUs (AMD EPYC, Intel Xeon).", "r²SCAN response to a field in VASP, 4 runs (100 to 101 atoms): 854 to 2,038 s each on 16 vCPUs (AMD EPYC, Intel Xeon).", "r²SCAN+rVV10 force constants in VASP, 4 runs (100 to 101 atoms): 520 to 728 s each on 16 vCPUs (AMD EPYC).", "r²SCAN+rVV10 elastic constants in VASP, 5 runs (100 to 101 atoms): 841 to 1,160 s each on 16 vCPUs (AMD EPYC, Intel Xeon).", "HSE06 levels in VASP, 4 runs (100 to 101 atoms): 150 to 241 s each on 16 vCPUs (AMD EPYC, Intel Xeon).", "r²SCAN optical spectrum in VASP, 4 runs (100 to 101 atoms): 477 to 1,063 s each on 16 vCPUs (AMD EPYC, Intel Xeon).", "r²SCAN response to a field in VASP (again, by damped steps, as the Born charges had missed their sum rule) (100 atoms): 4,530 s on 16 vCPUs (AMD EPYC).", "melt and quench on the learned potential PET-MAD-S 1.6 (with VASP's single points, to correct its pressure), 2 runs (100 to 101 atoms): 3,043 to 3,087 s each on 4 vCPUs (Intel Xeon).", "r²SCAN+rVV10 elastic constants in VASP, with no result: 868 s on 16 vCPUs (AMD EPYC)."]}